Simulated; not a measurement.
{"formula": "Co2ScSnO6", "space_group": "R3", "property": "magnetic ordering temperature, exchange couplings and magnons", "method": {"name": "r²SCAN+U (U = 2.3 eV on Co) fit to collinear orders' energies, with a classical Monte Carlo", "program": "The DFT code and UppASD 6.0.2", "known_error": "On oxides and fluorides with a U it was mostly too low, and came within a quarter of the measured ordering temperature for 7 of 9 in our first test but only 1 of 11 in a second, where it gave 0.1 to 2 times the measured one, and it was far too high for a ferromagnetic iodide."}, "notes": ["The couplings are from the energies of collinear orders, with the relaxed crystal held. 18 runs were made, in cells of up to 40 atoms. The k-meshes have 24 to 49 points.", "The Curie–Weiss temperature is much rougher than an ordering temperature, and can have the wrong sign where couplings compete.", "A coupling's neighbours are the number of such pairs that an atom of its first site has, on average.", "With the same couplings, quantum spins S would have mean-field and Curie–Weiss temperatures (S + 1)/S times as large as these classical ones.", "With a U the couplings and magnons may still be too strong. Classical spins order too low, which can hide that in the temperature.", "An element's sites are numbered as they come in the structure.", "The values leave out spin–orbit coupling.", "The remaining notes are on the crystal's structure and ground state.", "In our tests on oxides, the gap in r²SCAN with a U missed measured ones by 0.5 eV on average, and was about as often too wide as too narrow.", "r²SCAN+U can choose the wrong magnetic order, or give one to a crystal that really has none."], "caution": "Some of these results are doubtful; see the notes after them.", "values": {"curie_temperature_K": 84, "mean_field_temperature_K": 100, "curie_weiss_temperature_K": 100, "model_keeps_the_order": true, "magnon_bandwidth_meV": 31, "spin_wave_stiffness_meV_Å2": 106, "exchange_stiffness_pJ_per_m": 1.2, "mean_spins_with_what_they_induce_μB": {"Co2": 3.0}, "chief_couplings": [{"pair": "Co2–Co2", "distance_Å": 5.15, "neighbours": 6, "J_meV": 0.49}, {"pair": "Co2–Co2", "distance_Å": 5.53, "neighbours": 6, "J_meV": 2.4}, {"pair": "Co2–Co2", "distance_Å": 7.56, "neighbours": 6, "J_meV": 1.42}]}, "structure": {"cell": {"a": 5.152, "c": 13.982}, "sites": [["Co", "3a", 0, 0, 0], ["Co", "3a", 0, 0, 0.4823], ["Sc", "3a", 0, 0, 0.2022], ["Sn", "3a", 0, 0, 0.691], ["O", "9b", -0.0005, 0.2922, 0.0882], ["O", "9b", 0.0069, 0.6392, 0.262]], "relaxed_in": "r²SCAN+U (U = 2.3 eV on Co)", "starting_structure": "a calculated one from the Alexandria database"}, "ground_state": {"method": "r²SCAN+U", "program": "dft", "energy_above_hull_meV_per_atom": 65, "magnetic_order": "ferromagnetic"}, "notes_on_the_results": {"notes": ["They are fitted to E = −Σ J e·e over pairs of unit vectors, so a positive J favours parallel spins. There are 6 couplings, out to 9.1 Å, which take in those of longer bonds. Of the couplings, 3 are too small to tell from none, and taken as none. The fit misses the energies by 0.40 meV per spin, where those energies span 23 meV per spin. So large a misfit could hide weak couplings that matter, so the results are rough.", "All of one atom's couplings add up to: Co2 +25.9 meV.", "In the model this order is stable against every small turn, so no spiral, canting or other order lies lower.", "The magnons are from linear spin-wave theory without anisotropy. Their stiffness is the geometric mean of three principal values that run from 84 to 170 meV Å²."]}, "run_times": {"this_property": ["r²SCAN+U single point, 2 runs (20 atoms, 49 k-points, spin-polarised): 37 s to 2.2 min each on 4 vCPUs (Intel Xeon).", "r²SCAN+U single point, 16 runs (spin-polarised): from 12 s (20 atoms, 48 k-points) to 4.9 min (40 atoms, 24 k-points) on 16 vCPUs, summing to 27 min.", "UppASD, classical Heisenberg Monte Carlo temperature scan with the model's ground state and spin waves (1 spin and 9 couplings per cell, supercells of some thousands of spins): 22 s on 16 vCPUs (AMD EPYC).", "Together these used 7.5 vCPU-hours."]}}